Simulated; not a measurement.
{"formula": "Mn4GeSe8", "space_group": "R-3m", "property": "magnetic moments under pressure", "method": {"name": "r²SCAN, from cells of slightly less and more volume with the shape and atoms relaxed, at 0 K", "program": "dft", "known_error": "In our tests of r²SCAN on three strongly magnetic metals, the net moment's fall with pressure was within 12% of the measured one in two of them, but three times too small in YFe₂, and in 29 crystals whose d ln m/d ln V was 1 or more, another meta-GGA found no magnetic order in half, and typically differed by a factor of two in the rest."}, "notes": ["The remaining notes are on the crystal's structure and ground state.", "Without a U, r²SCAN can turn an insulating sulfide or selenide with moments into a metal, as r²SCAN did GaV₄S₈ in our tests, though most such metals had no gap in HSE06 either.", "r²SCAN can give a metal moments that are too large, or that the real one lacks, and can choose the wrong order."], "caution": "The crystal's structure or ground state is in some doubt; see the notes after the results.", "values": {"log_moment_slope_with_log_volume": 0.36, "hydrostatic_bulk_modulus_GPa": 36.5}, "structure": {"cell": {"a": 7.327, "c": 18.818}, "sites": [["Mn", "3a", 0, 0, 0], ["Mn", "9e", 0.5, 0, 0], ["Ge", "3b", 0, 0, 0.5], ["Se", "6c", 0, 0, 0.2605], ["Se", "18h", 0.1634, 0.8366, 0.5906]], "relaxed_in": "r²SCAN", "starting_structure": "a calculated one from the Alexandria database"}, "ground_state": {"method": "r²SCAN", "program": "dft", "energy_above_hull_meV_per_atom": 57, "magnetic_order": "ferromagnetic"}, "notes_on_the_results": {"notes": ["With 2% less and more volume (steps of 0.02 in ln V), and the shape and atoms relaxed, in the same magnetic order, the pressure changes by +0.78 and −0.68 GPa, which is a bulk modulus of 36.5 GPa. Each 1% of volume changes a by 0.21% and c by 0.58%.", "The integral of the spin density's size, which is 1.34 μB per atom, changes by −0.73% when squeezed and by +0.71% when stretched, so d ln m/d ln V is 0.36. The net moment changes by +0.007 and −0.005 μB per formula unit.", "The remaining notes are on the crystal's structure and ground state.", "Another structure of this formula, one built by analogy with a form of GeV₄Se₈, in space group F-43m, lies 7 meV per atom below the crystal.", "The Mn ions lie on a symmetry axis and, by a rough count from the net moment, may have their d level partly filled, and no run started from a Jahn–Teller distortion that alternates from ion to ion. So r²SCAN could have missed a gap that needs such a distortion, or an order of the orbitals or charges."]}, "run_times": {"this_property": ["r²SCAN relaxation in a fixed cell, 5 runs (13 atoms, 7×7×7 k-mesh, spin-polarised): from 13 s (1 step) to 26 s (4 steps) on 16 vCPUs, summing to 1.8 min."]}}